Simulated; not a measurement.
{"material": "amorphous Y₀.₆Zn₀.₄O₁.₃ on GaN", "family": "amorphous insulators on GaN and silicon carbide", "design": {"channel": "GaN", "host": "Y", "guest": "Zn", "share": 0.4, "nitrogen": 0}, "what": "one cell of amorphous Y₀.₆Zn₀.₄O₁.₃", "formula": "Y28Zn19O61", "method": "Quenched from the melt with the learned potential PET-MAD, which also gave the vibrations, and relaxed with its cell in r²SCAN (our DFT code). The gap with vibrations is from one snapshot, so its difference from the gap at rest is noisy. A gap is at Γ. It passes over one filled level for every 20 anions, and up to as many empty ones that are spread over fewer than ten atoms. The optical permittivity is from r²SCAN in VASP.", "check_against_measurements": {"summary": "Barriers for holes were compared with 18 photoemission values from three groups, mostly of simple oxides on GaN. A change of insulator within one group's values was 0.63 eV off, against 1.03 eV for predicting no change, but among the metal oxides alone it was hardly better than predicting no change. Barriers for electrons failed the same check (1.6 eV off, no better than no change), and oxynitrides, the interface's own dipole and the other properties are unchecked.", "properties": {"barrier for holes": {"bar": "missed, with an error in a change of 0.63 eV, where 0.5 was allowed and predicting no change gives 1.03", "least_change_taken_as_resolved": "0.65 eV"}}, "failed": {"barrier for electrons": "an error in a change of 1.63 eV, against a bar of 0.50 and 1.60 for predicting no change"}}, "known_limit": "Against 12 measured cases on GaN and SiC, ten of this method's conduction edges were within about 0.8 eV, as often high as low. MgO's was about 3 eV too low, and that of an oxide of Al and Ti 1.5 eV too high. So a change in the barrier for electrons between insulators was no better than predicting none.", "caveats": ["By our own rule, a cell is partly crystallised if its cations' strongest Bragg peak is over half a perfect crystal's. Glassy ones have 0.15 to 0.4 of it, and some lie between.", "The hybrid's gaps of these glasses can miss those of real films by about 2 eV either way. Silica's is 9.9 eV against a measured 8.9 (Afanas'ev and Stesmans, 2000), and MgO's barriers on GaN are 2.3 eV for holes and 0.1 for electrons, against a measured 1.2 and 2.8 (Supardan and colleagues, 2019)."], "quench_ps": 14.7, "partly_crystallised": false, "density_g_cm3": 5.183, "optical_permittivity_zz": 3.882, "gap_ev": {"r2scan": 3.12, "hse06": 4.226, "dielectric_dependent_pbe0": 5.028, "dielectric_dependent_pbe0_with_vibrations": 4.655}, "cations": {"Y": {"anions_around": 6.0, "median_bond_angstrom": 2.295}, "Zn": {"anions_around": 4.105, "median_bond_angstrom": 1.985}}, "largest_force_left_ev_angstrom": 0.026, "structure_from_learned_potential": {"lattice_angstrom": [[11.465, 0.0, 0.0], [0.0, 11.465, 0.0], [0.0, 0.0, 11.465]], "sites_fractional": [["O", 0.2717, 0.01, 0.4774], ["O", 0.8748, 0.6165, 0.7461], ["Y", 0.0827, 0.5926, 0.2802], ["O", 0.8944, 0.4976, 0.3285], ["O", 0.3564, 0.4675, 0.3288], ["Zn", 0.8789, 0.5938, 0.5678], ["O", 0.3514, 0.1947, 0.221], ["Zn", 0.5982, 0.4526, 0.0637], ["O", 0.804, 0.0821, 0.1582], ["Y", 0.4133, 0.0687, 0.3621], ["O", 0.901, 0.077, 0.9182], ["Y", 0.2459, 0.2156, 0.8442], ["O", 0.3959, 0.3323, 0.7585], ["Zn", 0.3379, 0.0167, 0.636], ["O", 0.5907, 0.059, 0.9408], ["Zn", 0.2616, 0.4425, 0.7122], ["O", 0.6702, 0.3717, 0.19], ["Zn", 0.9808, 0.8576, 0.571], ["Zn", 0.5833, 0.6627, 0.9093], ["O", 0.6576, 0.8201, 0.8846], ["O", 0.9396, 0.3839, 0.8502], ["O", 0.2174, 0.4095, 0.8878], ["Zn", 0.3627, 0.6344, 0.3702], ["Y", 0.1713, 0.2197, 0.1967], ["Y", 0.171, 0.899, 0.3249], ["Y", 0.5546, 0.2226, 0.8395], ["O", 0.7216, 0.1297, 0.577], ["O", 0.2157, 0.6522, 0.1421], ["Zn", 0.9986, 0.3606, 0.3554], ["O", 0.0752, 0.0519, 0.209], ["Y", 0.846, 0.0977, 0.7259], ["Y", 0.7434, 0.4402, 0.7836], ["Zn", 0.0449, 0.0619, 0.0208], ["Y", 0.258, 0.3729, 0.4623], ["Y", 0.5103, 0.9276, 0.8142], ["O", 0.1225, 0.2378, 0.3936], ["O", 0.1143, 0.5344, 0.6988], ["O", 0.7473, 0.6777, 0.267], ["O", 0.4718, 0.1002, 0.7014], ["Y", 0.4974, 0.3327, 0.278], ["O", 0.3393, 0.9383, 0.2186], ["O", 0.4493, 0.6791, 0.219], ["Y", 0.2032, 0.8711, 0.822], ["Y", 0.0127, 0.3765, 0.6767], ["O", 0.5981, 0.8598, 0.6529], ["O", 0.6197, 0.4341, 0.4197], ["O", 0.7486, 0.2386, 0.8163], ["Y", 0.6917, 0.9588, 0.5241], ["Y", 0.5791, 0.7722, 0.3118], ["O", 0.0973, 0.7936, 0.6738], ["Y", 0.4396, 0.065, 0.079], ["O", 0.5627, 0.1295, 0.2456], ["O", 0.6912, 0.5929, 0.0292], ["Y", 0.0365, 0.7627, 0.0524], ["O", 0.2198, 0.7202, 0.3881], ["O", 0.3946, 0.2001, 0.9574], ["O", 0.8467, 0.4263, 0.5983], ["O", 0.7844, 0.922, 0.3574], ["Zn", 0.0304, 0.6553, 0.788], ["Y", 0.8225, 0.5052, 0.1516], ["O", 0.9691, 0.7059, 0.4796], ["Zn", 0.7262, 0.7439, 0.0983], ["O", 0.5299, 0.9271, 0.4235], ["O", 0.3602, 0.856, 0.6934], ["Zn", 0.4692, 0.2595, 0.6149], ["O", 0.4249, 0.6436, 0.953], ["Y", 0.1231, 0.1203, 0.5554], ["Y", 0.0621, 0.4185, 0.007], ["O", 0.5897, 0.3994, 0.9066], ["Zn", 0.4586, 0.8187, 0.5628], ["Zn", 0.8698, 0.2473, 0.9386], ["O", 0.6206, 0.8789, 0.1461], ["O", 0.3764, 0.9167, 0.9509], ["Y", 0.9234, 0.0638, 0.3175], ["O", 0.1138, 0.4026, 0.2019], ["Y", 0.1639, 0.6505, 0.5583], ["Y", 0.5442, 0.536, 0.5779], ["O", 0.1901, 0.2939, 0.6384], ["Y", 0.4003, 0.4563, 0.9205], ["O", 0.1223, 0.9227, 0.9871], ["Y", 0.7407, 0.3022, 0.5038], ["O", 0.8387, 0.9108, 0.6518], ["O", 0.6171, 0.5942, 0.7523], ["O", 0.9653, 0.193, 0.6308], ["O", 0.9827, 0.577, 0.0921], ["Y", 0.354, 0.7735, 0.0813], ["O", 0.4234, 0.2481, 0.4554], ["O", 0.4869, 0.6876, 0.4671], ["Zn", 0.7395, 0.5522, 0.3902], ["O", 0.1355, 0.7068, 0.8996], ["O", 0.1979, 0.057, 0.7335], ["O", 0.4349, 0.4239, 0.1059], ["O", 0.8872, 0.3353, 0.08], ["Zn", 0.7837, 0.2475, 0.1899], ["O", 0.6116, 0.357, 0.649], ["O", 0.0296, 0.9755, 0.454], ["Y", 0.756, 0.9725, 0.0017], ["O", 0.0262, 0.7861, 0.2507], ["O", 0.1081, 0.4904, 0.45], ["Y", 0.7379, 0.7477, 0.7206], ["O", 0.3376, 0.5211, 0.5801], ["O", 0.8589, 0.8212, 0.0376], ["O", 0.7171, 0.6489, 0.5328], ["Zn", 0.3332, 0.536, 0.1714], ["O", 0.8606, 0.2427, 0.3524], ["Zn", 0.8809, 0.7732, 0.3392], ["Zn", 0.6745, 0.0086, 0.246], ["O", 0.1212, 0.2167, 0.0035]]}, "structure_after_r2scan": {"lattice_angstrom": [[11.65, -0.112, 0.057], [-0.112, 11.275, -0.171], [0.057, -0.171, 11.486]], "sites_fractional": [["O", 0.272, 0.0074, 0.4762], ["O", 0.8731, 0.6176, 0.7442], ["Y", 0.0836, 0.5942, 0.2796], ["O", 0.8944, 0.4993, 0.3281], ["O", 0.3571, 0.4662, 0.3311], ["Zn", 0.8808, 0.5903, 0.5649], ["O", 0.3491, 0.1944, 0.2208], ["Zn", 0.6023, 0.4494, 0.0641], ["O", 0.8007, 0.0801, 0.1638], ["Y", 0.4121, 0.0659, 0.3592], ["O", 0.8925, 0.0803, 0.919], ["Y", 0.2459, 0.2177, 0.8423], ["O", 0.3967, 0.3346, 0.7564], ["Zn", 0.3385, 0.0119, 0.6344], ["O", 0.5863, 0.06, 0.9406], ["Zn", 0.2615, 0.4497, 0.7165], ["O", 0.6726, 0.3711, 0.1891], ["Zn", 0.9806, 0.8584, 0.5711], ["Zn", 0.5896, 0.6609, 0.9115], ["O", 0.6568, 0.8232, 0.883], ["O", 0.9418, 0.3893, 0.8545], ["O", 0.2201, 0.4145, 0.8879], ["Zn", 0.3624, 0.6383, 0.3722], ["Y", 0.1705, 0.2198, 0.1965], ["Y", 0.1699, 0.8998, 0.3259], ["Y", 0.5551, 0.221, 0.835], ["O", 0.7301, 0.1283, 0.5738], ["O", 0.2193, 0.6457, 0.1416], ["Zn", 0.9996, 0.3628, 0.3605], ["O", 0.07, 0.0524, 0.2056], ["Y", 0.8451, 0.0961, 0.7263], ["Y", 0.7424, 0.4427, 0.7825], ["Zn", 0.0348, 0.0693, 0.0165], ["Y", 0.2576, 0.3734, 0.4639], ["Y", 0.5067, 0.9215, 0.8152], ["O", 0.1229, 0.235, 0.3943], ["O", 0.1144, 0.538, 0.6989], ["O", 0.7481, 0.6746, 0.2649], ["O", 0.4742, 0.0957, 0.6982], ["Y", 0.4983, 0.3335, 0.2781], ["O", 0.3339, 0.9375, 0.2168], ["O", 0.4471, 0.6791, 0.2202], ["Y", 0.2022, 0.8717, 0.8239], ["Y", 0.0127, 0.3765, 0.6804], ["O", 0.5974, 0.8568, 0.6531], ["O", 0.6187, 0.432, 0.4193], ["O", 0.7472, 0.2417, 0.8151], ["Y", 0.6921, 0.9543, 0.5239], ["Y", 0.5821, 0.7677, 0.3091], ["O", 0.0923, 0.7967, 0.6764], ["Y", 0.4338, 0.0712, 0.0755], ["O", 0.5582, 0.1295, 0.2431], ["O", 0.6988, 0.5895, 0.025], ["Y", 0.0312, 0.7704, 0.0524], ["O", 0.2197, 0.7214, 0.389], ["O", 0.3937, 0.2046, 0.9526], ["O", 0.8502, 0.4206, 0.5986], ["O", 0.7831, 0.9185, 0.3568], ["Zn", 0.0262, 0.6581, 0.7884], ["Y", 0.8252, 0.5063, 0.1513], ["O", 0.9699, 0.7047, 0.4775], ["Zn", 0.7304, 0.7436, 0.0989], ["O", 0.5321, 0.9279, 0.4196], ["O", 0.3582, 0.8496, 0.6912], ["Zn", 0.4658, 0.2579, 0.6142], ["O", 0.432, 0.6441, 0.9521], ["Y", 0.1269, 0.1194, 0.5569], ["Y", 0.0661, 0.4221, 0.0086], ["O", 0.5889, 0.401, 0.9044], ["Zn", 0.4601, 0.817, 0.5619], ["Zn", 0.8644, 0.254, 0.9376], ["O", 0.6223, 0.8739, 0.1465], ["O", 0.3717, 0.9157, 0.9517], ["Y", 0.9234, 0.0613, 0.318], ["O", 0.1137, 0.4037, 0.2032], ["Y", 0.1635, 0.6536, 0.5599], ["Y", 0.5421, 0.5338, 0.579], ["O", 0.1903, 0.2972, 0.6388], ["Y", 0.4036, 0.4529, 0.9241], ["O", 0.1134, 0.9308, 0.9792], ["Y", 0.7375, 0.3019, 0.5015], ["O", 0.8369, 0.9093, 0.6488], ["O", 0.6181, 0.593, 0.7507], ["O", 0.9755, 0.1856, 0.6445], ["O", 0.9848, 0.5802, 0.0957], ["Y", 0.3553, 0.7698, 0.0829], ["O", 0.4209, 0.2494, 0.4552], ["O", 0.4927, 0.6835, 0.465], ["Zn", 0.7401, 0.5506, 0.3893], ["O", 0.1316, 0.7064, 0.9023], ["O", 0.2031, 0.056, 0.7315], ["O", 0.441, 0.4233, 0.1082], ["O", 0.8919, 0.3339, 0.0835], ["Zn", 0.7881, 0.2491, 0.1936], ["O", 0.6122, 0.3554, 0.6474], ["O", 0.0292, 0.9755, 0.4536], ["Y", 0.7491, 0.9742, 0.0027], ["O", 0.0255, 0.7875, 0.2512], ["O", 0.1076, 0.4904, 0.4493], ["Y", 0.738, 0.7476, 0.7182], ["O", 0.3362, 0.5256, 0.5821], ["O", 0.8577, 0.826, 0.0352], ["O", 0.7211, 0.6469, 0.5345], ["Zn", 0.3331, 0.5304, 0.1758], ["O", 0.8633, 0.2437, 0.3549], ["Zn", 0.8813, 0.7697, 0.3417], ["Zn", 0.6707, 0.0099, 0.2493], ["O", 0.1236, 0.2202, 0.0025]]}, "run_times": ["r²SCAN and HSE06 on the channel's crystal in our DFT code (4 atoms): 11 s on 16 vCPUs (Intel Xeon).", "melt, quench and vibrations of the glass with PET-MAD, 6 runs (108 atoms): 1,004 to 2,085 s each on 4 vCPUs (AMD EPYC, Intel Xeon).", "r²SCAN relaxation of the glass in our DFT code, 6 runs (108 atoms): 96 to 757 s each on 16 vCPUs (AMD EPYC, Intel Xeon).", "levels of the glass in our DFT code, once with HSE06 and twice with dielectric-dependent PBE0, 6 runs (108 atoms): 250 to 491 s each on 16 vCPUs (AMD EPYC, Intel Xeon).", "melt and quench of the insulator on the channel with PET-MAD, 10 runs (292 atoms): 1,093 to 6,778 s each on 16 vCPUs (AMD EPYC, Intel Xeon).", "r²SCAN relaxation of the stack in our DFT code, 10 runs (382 atoms): 289 to 1,125 s each on 16 vCPUs (AMD EPYC, Intel Xeon)."]}